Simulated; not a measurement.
{"formula": "RbZnVCl6", "space_group": "C2", "property": "magnetic ground state among collinear orders", "method": {"name": "r²SCAN+U+rVV10 (U = 1 eV on V)", "program": "dft", "known_error": "On oxides and halides with a U in our tests, it told rightly whether a magnet has a net moment or is an antiferromagnet in 158 of 184, missed measured ordered moments by 0.3 μB on average, and gave an order to 10 of 11 that really have none. Its competing phases and elements may have used any of our builds. Put on one zero, their energies agreed within 0.13 meV per atom in nine of ten, but about one magnetic run in fifty ended in another state."}, "notes": ["The moments are spins alone, and a site's is that within a sphere whose radius is about 0.4 of its atom's shortest bond.", "In our tests on five chlorides and bromides, the gap in r²SCAN with a U was up to 1.5 eV too narrow.", "With a U, an order of the d orbitals can distort a crystal far more than it really does."], "caution": "Some of these results are doubtful; see the notes after them.", "values": {"magnetic_order": "antiferromagnetic", "kind_of_order_is_decided_in_this_method": true, "net_moment_μB_per_formula_unit": 0.0, "site_moments_μB": {"V": [1.74, -1.74]}, "list_of_orders": [{"order": "the ground state's order (spins opposed in half of the V–V pairs at 6.27 Å, all at 6.30 Å and all at 7.25 Å)", "energy_meV_per_magnetic_atom": -0.6}, {"order": "spins opposed in half of the V–V pairs at 6.27 Å, all at 6.30 Å and none at 7.25 Å", "energy_meV_per_magnetic_atom": -0.6}, {"order": "spins opposed in all of the V–V pairs at 6.27 Å, none at 6.30 Å and all at 7.25 Å", "energy_meV_per_magnetic_atom": -0.4}, {"order": "spins opposed in all of the V–V pairs at 6.27 Å, none at 6.30 Å and none at 7.25 Å", "energy_meV_per_magnetic_atom": -0.3}, {"order": "parallel spins", "energy_meV_per_magnetic_atom": 0}]}, "structure": {"cell": {"a": 6.299, "b": 10.841, "c": 7.246, "beta": 90.65}, "sites": [["Rb", "2a", 0, 0, 0], ["Zn", "2b", 0, 0.3314, 0.5], ["V", "2b", 0, 0.6674, 0.5], ["Cl", "4c", 0.1245, 0.5019, 0.6931], ["Cl", "4c", 0.1793, 0.8114, 0.6918], ["Cl", "4c", 0.189, 0.181, 0.6889]], "relaxed_in": "r²SCAN+U+rVV10 (U = 1 eV on V)", "starting_structure": "a calculated one from the Alexandria database"}, "ground_state": {"method": "r²SCAN+U+rVV10", "program": "dft", "energy_above_hull_meV_per_atom": 34}, "notes_on_the_results": {"notes": ["By their coarse meshes of k-points, the list's energies can be several meV off.", "The lowest orders that were compared lie within 1 meV per magnetic atom of each other, so in this method the crystal would order only below about 10 K, if at all, unless other pairs of spins couple more strongly.", "The crystal's relaxation began in space group P312 with 9 atoms in the primitive cell, and didn't keep that symmetry.", "Spins are opposed in half of the V–V pairs at 6.27 Å and in all at 6.30 Å. The spins form alternating (−1 1 1) layers, 4.4 Å apart. With its spins parallel, the net moment is 2.00 μB per formula unit, which counts the spin outside the spheres too.", "This is the lowest state found from seven collinear starts. The list's distances and energies, per V, are from rougher runs with fewer k-points, on the structure relaxed from parallel spins. With the full k-points, and relaxed only where that promised a gain, this state lies 0.6 meV per V below parallel spins. Relaxing this order promised next to no gain, so its structure is the one to which the parallel start relaxed. The list leaves out further states, from 0.0 up.", "The electrons with a U may settle in several states, and this is the lowest that a search found in this cell. The orbitals with a U have less symmetry than the starting structure, and the atoms were free to follow. A run that starts from free atoms' orbitals, with high parallel spins, ends instead in a metal. That lies 42 meV per atom above the lowest state that a search of the orbitals finds, with both on a starting guess that a learned potential had relaxed and DFT hadn't."]}}